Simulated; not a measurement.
{"series": "Adatoms on Ag(111)", "what_changes": "the adatom", "about": "These values are gathered from the members' own records, and the series may have further members that aren't given here. A pair of members is compared in the methods that have both. The methods disagree on it if two put it in opposite orders, each by more than any stated margin, and it's otherwise too close to tell if one is within that margin. Signs are counted likewise. A percentage is null where the mean size is within the margin. Agreement between methods doesn't show that they're right.", "quantities": [{"quantity": "barrier for hopping, in the easiest direction, in eV", "methods_and_checks": ["Plane-wave PAW in the DFT code. Sites and paths were searched on a learned potential that was corrected to each member's first method, and were converged in every semilocal one, while any hybrid's values are single points. A barrier for hopping is the highest saddle on the lowest route that was found from the adatom's lowest site to a copy of it, less that site's energy. On flat faces, mostly of metals, r²SCAN+rVV10's barriers have a median error of 26% against 87 measurements, which misses our mark of 20%."], "members": [{"member": "H", "r²SCAN+rVV10": 0.106, "PBEsol": 0.119, "RPBE": 0.098}, {"member": "B", "r²SCAN+rVV10": 0.051, "PBEsol": 0.056, "RPBE": 0.044}, {"member": "C", "r²SCAN+rVV10": 0.164, "PBEsol": 0.193, "RPBE": 0.142}, {"member": "N", "r²SCAN+rVV10": 0.281, "PBEsol": 0.342, "RPBE": 0.286}, {"member": "O", "r²SCAN+rVV10": 0.33, "PBEsol": 0.346, "RPBE": 0.303}, {"member": "F", "r²SCAN+rVV10": 0.133, "PBEsol": 0.115, "RPBE": 0.093}, {"member": "Na", "r²SCAN+rVV10": 0.012, "PBEsol": 0.013, "RPBE": 0.011}, {"member": "Mg", "r²SCAN+rVV10": 0.039, "PBEsol": 0.042, "RPBE": 0.032}, {"member": "Al", "r²SCAN+rVV10": 0.065, "PBEsol": 0.072, "RPBE": 0.049}, {"member": "Si", "r²SCAN+rVV10": 0.084, "PBEsol": 0.093, "RPBE": 0.058}, {"member": "P", "r²SCAN+rVV10": 0.127, "PBEsol": 0.141, "RPBE": 0.11}, {"member": "S", "r²SCAN+rVV10": 0.184, "PBEsol": 0.207, "RPBE": 0.188}, {"member": "Cl", "r²SCAN+rVV10": 0.076, "PBEsol": 0.081, "RPBE": 0.053}, {"member": "Ti", "r²SCAN+rVV10": 0.026, "PBEsol": 0.027, "RPBE": 0.016}, {"member": "V", "r²SCAN+rVV10": 0.038, "PBEsol": 0.036, "RPBE": 0.025}, {"member": "Cr", "r²SCAN+rVV10": 0.042, "PBEsol": 0.046, "RPBE": 0.035}, {"member": "Mn", "r²SCAN+rVV10": 0.048, "PBEsol": 0.055, "RPBE": 0.041}, {"member": "Fe", "r²SCAN+rVV10": 0.085, "PBEsol": 0.082, "RPBE": 0.072}, {"member": "Co", "r²SCAN+rVV10": 0.056, "PBEsol": 0.071, "RPBE": 0.047}, {"member": "Ni", "r²SCAN+rVV10": 0.074, "PBEsol": 0.075, "RPBE": 0.053}, {"member": "Cu", "r²SCAN+rVV10": 0.082, "PBEsol": 0.088, "RPBE": 0.072}, {"member": "Zn", "r²SCAN+rVV10": 0.066, "PBEsol": 0.074, "RPBE": 0.038}, {"member": "Ga", "r²SCAN+rVV10": 0.052, "PBEsol": 0.063, "RPBE": 0.029}, {"member": "Ge", "r²SCAN+rVV10": 0.078, "PBEsol": 0.09, "RPBE": 0.055}, {"member": "Y", "r²SCAN+rVV10": 0.02, "PBEsol": 0.027, "RPBE": 0.006}, {"member": "Zr", "r²SCAN+rVV10": 0.011, "PBEsol": 0.014, "RPBE": 0.022}, {"member": "Nb", "r²SCAN+rVV10": 0.019, "PBEsol": 0.021, "RPBE": 0.014}, {"member": "Mo", "r²SCAN+rVV10": 0.035, "PBEsol": 0.037, "RPBE": 0.027}, {"member": "Ru", "r²SCAN+rVV10": 0.042, "PBEsol": 0.034, "RPBE": 0.017}, {"member": "Rh", "r²SCAN+rVV10": 0.042, "PBEsol": 0.05, "RPBE": 0.032}, {"member": "Pd", "r²SCAN+rVV10": 0.054, "PBEsol": 0.061, "RPBE": 0.045}, {"member": "Ag", "r²SCAN+rVV10": 0.061, "PBEsol": 0.068, "RPBE": 0.053}, {"member": "In", "r²SCAN+rVV10": 0.035, "PBEsol": 0.042, "RPBE": 0.02}, {"member": "Sn", "r²SCAN+rVV10": 0.057, "PBEsol": 0.068, "RPBE": 0.04}, {"member": "Sb", "r²SCAN+rVV10": 0.066, "PBEsol": 0.074, "RPBE": 0.054}, {"member": "Ce", "r²SCAN+rVV10": 0.017, "PBEsol": 0.025, "RPBE": 0.01}, {"member": "Gd", "r²SCAN+rVV10": 0.034, "PBEsol": 0.025, "RPBE": 0.009}, {"member": "Hf", "note": "Its own record lists a doubt.", "r²SCAN+rVV10": 0.011, "PBEsol": 0.041, "RPBE": 0.031}, {"member": "W", "r²SCAN+rVV10": 0.037, "PBEsol": 0.033, "RPBE": 0.026}, {"member": "Re", "r²SCAN+rVV10": 0.05, "PBEsol": 0.048, "RPBE": 0.047}, {"member": "Os", "r²SCAN+rVV10": 0.055, "PBEsol": 0.036, "RPBE": 0.033}, {"member": "Ir", "r²SCAN+rVV10": 0.035, "PBEsol": 0.009, "RPBE": 0.005}, {"member": "Pt", "r²SCAN+rVV10": 0.052, "PBEsol": 0.059, "RPBE": 0.044}, {"member": "Au", "r²SCAN+rVV10": 0.08, "PBEsol": 0.089, "RPBE": 0.078}, {"member": "Pb", "r²SCAN+rVV10": 0.05, "PBEsol": 0.059, "RPBE": 0.034}, {"member": "Bi", "r²SCAN+rVV10": 0.056, "PBEsol": 0.062, "RPBE": 0.045}], "agreement": {"margin": 0.02, "all methods": {"on_each_member's_sign": {"agree": 35, "disagree": 0, "too_close_to_tell": 11}, "on_each_pair's_order": {"agree": 551, "disagree": 2, "too_close_to_tell": 482}}, "PBEsol against r²SCAN+rVV10": {"on_each_member's_sign": {"agree": 39, "disagree": 0, "too_close_to_tell": 7}, "on_each_pair's_order": {"agree": 624, "disagree": 1, "too_close_to_tell": 410}, "mean_difference": 0.00633, "mean_absolute_difference_as_percent_of_the_mean_size": 14.7, "mean_absolute_difference_in_changes_between_members_as_percent_of_their_mean_size": 23.0}, "RPBE against r²SCAN+rVV10": {"on_each_member's_sign": {"agree": 35, "disagree": 0, "too_close_to_tell": 11}, "on_each_pair's_order": {"agree": 566, "disagree": 2, "too_close_to_tell": 467}, "mean_difference": -0.0125, "mean_absolute_difference_as_percent_of_the_mean_size": 20.4, "mean_absolute_difference_in_changes_between_members_as_percent_of_their_mean_size": 21.6}}}, {"quantity": "adsorption energy, in eV", "methods_and_checks": ["Plane-wave PAW in the DFT code. Sites and paths were searched on a learned potential that was corrected to each member's first method, and were converged in every semilocal one, while any hybrid's values are single points. An adsorption energy is from the clean slab and the free atom, and is negative where the atom binds. Against 26 measured adsorption energies of metal atoms, nearly all on metals, r²SCAN+rVV10's median error is 26% (0.53 eV; always guessing the measured median gives 15%), and it binds too strongly in 21. That misses our mark of 10%."], "members": [{"member": "H", "r²SCAN+rVV10": -2.181, "PBEsol": -2.299, "RPBE": -1.91}, {"member": "B", "r²SCAN+rVV10": -3.119, "PBEsol": -3.712, "RPBE": -2.806}, {"member": "C", "r²SCAN+rVV10": -3.055, "PBEsol": -3.909, "RPBE": -2.917}, {"member": "N", "r²SCAN+rVV10": -1.705, "PBEsol": -2.56, "RPBE": -1.72}, {"member": "O", "r²SCAN+rVV10": -3.326, "PBEsol": -3.822, "RPBE": -3.03}, {"member": "F", "r²SCAN+rVV10": -3.719, "PBEsol": -3.839, "RPBE": -3.369}, {"member": "Na", "r²SCAN+rVV10": -1.958, "PBEsol": -1.983, "RPBE": -1.509}, {"member": "Mg", "r²SCAN+rVV10": -1.534, "PBEsol": -1.622, "RPBE": -0.894}, {"member": "Al", "r²SCAN+rVV10": -2.641, "PBEsol": -2.897, "RPBE": -2.029}, {"member": "Si", "r²SCAN+rVV10": -3.266, "PBEsol": -3.635, "RPBE": -2.711}, {"member": "P", "r²SCAN+rVV10": -2.908, "PBEsol": -3.336, "RPBE": -2.433}, {"member": "S", "r²SCAN+rVV10": -3.789, "PBEsol": -4.021, "RPBE": -3.192}, {"member": "Cl", "r²SCAN+rVV10": -3.285, "PBEsol": -3.235, "RPBE": -2.694}, {"member": "Ti", "r²SCAN+rVV10": -2.548, "PBEsol": -3.087, "RPBE": -2.15}, {"member": "V", "r²SCAN+rVV10": -2.309, "PBEsol": -2.696, "RPBE": -1.901}, {"member": "Cr", "r²SCAN+rVV10": -1.93, "PBEsol": -2.131, "RPBE": -1.461}, {"member": "Mn", "r²SCAN+rVV10": -2.017, "PBEsol": -2.304, "RPBE": -1.407}, {"member": "Fe", "r²SCAN+rVV10": -2.423, "PBEsol": -2.692, "RPBE": -1.798}, {"member": "Co", "r²SCAN+rVV10": -2.605, "PBEsol": -2.785, "RPBE": -1.874}, {"member": "Ni", "r²SCAN+rVV10": -2.611, "PBEsol": -3.066, "RPBE": -2.048}, {"member": "Cu", "r²SCAN+rVV10": -2.754, "PBEsol": -2.755, "RPBE": -1.947}, {"member": "Zn", "r²SCAN+rVV10": -1.082, "PBEsol": -1.11, "RPBE": -0.347}, {"member": "Ga", "r²SCAN+rVV10": -2.402, "PBEsol": -2.602, "RPBE": -1.75}, {"member": "Ge", "r²SCAN+rVV10": -3.025, "PBEsol": -3.325, "RPBE": -2.376}, {"member": "Y", "r²SCAN+rVV10": -3.137, "PBEsol": -3.633, "RPBE": -2.412}, {"member": "Zr", "r²SCAN+rVV10": -2.964, "PBEsol": -3.67, "RPBE": -2.492}, {"member": "Nb", "r²SCAN+rVV10": -2.559, "PBEsol": -3.093, "RPBE": -2.148}, {"member": "Mo", "r²SCAN+rVV10": -1.944, "PBEsol": -2.243, "RPBE": -1.437}, {"member": "Ru", "r²SCAN+rVV10": -2.679, "PBEsol": -3.047, "RPBE": -1.958}, {"member": "Rh", "r²SCAN+rVV10": -2.78, "PBEsol": -3.402, "RPBE": -2.252}, {"member": "Pd", "r²SCAN+rVV10": -3.066, "PBEsol": -2.974, "RPBE": -2.07}, {"member": "Ag", "r²SCAN+rVV10": -2.398, "PBEsol": -2.339, "RPBE": -1.54}, {"member": "In", "r²SCAN+rVV10": -2.413, "PBEsol": -2.515, "RPBE": -1.706}, {"member": "Sn", "r²SCAN+rVV10": -2.961, "PBEsol": -3.188, "RPBE": -2.245}, {"member": "Sb", "r²SCAN+rVV10": -2.693, "PBEsol": -2.991, "RPBE": -2.042}, {"member": "Ce", "r²SCAN+rVV10": -3.467, "PBEsol": -3.818, "RPBE": -2.619}, {"member": "Gd", "r²SCAN+rVV10": -3.222, "PBEsol": -3.339, "RPBE": -2.234}, {"member": "Hf", "note": "Its own record lists a doubt.", "r²SCAN+rVV10": -3.046, "PBEsol": -3.616, "RPBE": -2.313}, {"member": "W", "r²SCAN+rVV10": -2.347, "PBEsol": -2.745, "RPBE": -1.851}, {"member": "Re", "r²SCAN+rVV10": -2.217, "PBEsol": -2.474, "RPBE": -1.442}, {"member": "Os", "r²SCAN+rVV10": -2.938, "PBEsol": -3.294, "RPBE": -2.142}, {"member": "Ir", "r²SCAN+rVV10": -3.283, "PBEsol": -3.865, "RPBE": -2.596}, {"member": "Pt", "r²SCAN+rVV10": -4.042, "PBEsol": -4.244, "RPBE": -3.191}, {"member": "Au", "r²SCAN+rVV10": -3.099, "PBEsol": -2.984, "RPBE": -2.129}, {"member": "Pb", "r²SCAN+rVV10": -2.771, "PBEsol": -3.025, "RPBE": -2.106}, {"member": "Bi", "r²SCAN+rVV10": -2.435, "PBEsol": -2.8, "RPBE": -1.865}], "agreement": {"margin": 0.02, "all methods": {"on_each_member's_sign": {"agree": 46, "disagree": 0}, "on_each_pair's_order": {"agree": 861, "disagree": 139, "too_close_to_tell": 35}}, "PBEsol against r²SCAN+rVV10": {"on_each_member's_sign": {"agree": 46, "disagree": 0}, "on_each_pair's_order": {"agree": 895, "disagree": 103, "too_close_to_tell": 37}, "mean_difference": -0.306, "mean_absolute_difference_as_percent_of_the_mean_size": 11.8, "mean_absolute_difference_in_changes_between_members_as_percent_of_their_mean_size": 39.6}, "RPBE against r²SCAN+rVV10": {"on_each_member's_sign": {"agree": 46, "disagree": 0}, "on_each_pair's_order": {"agree": 899, "disagree": 97, "too_close_to_tell": 39}, "mean_difference": 0.6, "mean_absolute_difference_as_percent_of_the_mean_size": 22.2, "mean_absolute_difference_in_changes_between_members_as_percent_of_their_mean_size": 35.5}}}, {"quantity": "barrier for exchange with a surface atom, in eV", "methods_and_checks": ["Plane-wave PAW in the DFT code. Sites and paths were searched on a learned potential that was corrected to each member's first method, and were converged in every semilocal one, while any hybrid's values are single points. In an exchange the adatom takes a surface atom's place, and that atom becomes the adatom. On flat faces, mostly of metals, r²SCAN+rVV10's barriers have a median error of 26% against 87 measurements, which misses our mark of 20%."], "members": [{"member": "Si", "r²SCAN+rVV10": 0.629, "PBEsol": 0.67, "RPBE": 0.37}, {"member": "Ge", "r²SCAN+rVV10": 0.756, "PBEsol": 0.816, "RPBE": 0.472}], "agreement": {"margin": 0.02, "all methods": {"on_each_member's_sign": {"agree": 2, "disagree": 0}, "on_each_pair's_order": {"agree": 1, "disagree": 0}}, "PBEsol against r²SCAN+rVV10": {"on_each_member's_sign": {"agree": 2, "disagree": 0}, "on_each_pair's_order": {"agree": 1, "disagree": 0}, "mean_difference": 0.0505, "mean_absolute_difference_as_percent_of_the_mean_size": 7.3, "mean_absolute_difference_in_changes_between_members_as_percent_of_their_mean_size": 15.0}, "RPBE against r²SCAN+rVV10": {"on_each_member's_sign": {"agree": 2, "disagree": 0}, "on_each_pair's_order": {"agree": 1, "disagree": 0}, "mean_difference": -0.272, "mean_absolute_difference_as_percent_of_the_mean_size": 39.2, "mean_absolute_difference_in_changes_between_members_as_percent_of_their_mean_size": 19.7}}}]}